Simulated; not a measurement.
{"formula": "ScRu", "space_group": "Pm-3m", "property": "relaxed structure and ground state", "method": {"name": "r²SCAN", "program": "dft", "in_general": "The crystal is relaxed with density functional theory in a plane-wave PAW code, using r²SCAN, a meta-GGA functional, with spin. DFT starts from a learned potential's guess (PET-MAD or PET-OMat) where that lies near the starting structure, and from the starting structure too where the guess goes far. A few collinear magnetic orders are tried wherever a moment survives, and the relaxation keeps the starting symmetry unless such an order lowers it. All this is at 0 K, for perfectly ordered crystals, without zero-point energy, spin–orbit coupling, a Hubbard U or long-range dispersion forces."}, "values": {"volume_Å3_per_atom": 16.28, "density_g_per_cm3": 7.45, "formation_energy_eV_per_atom": -0.559, "cohesive_energy_eV_per_atom": 5.72, "band_gap_eV": 0.0, "magnetic_order": "none"}, "structure": {"cell": {"a": 3.193}, "sites": [["Sc", "1a", 0, 0, 0], ["Ru", "1b", 0.5, 0.5, 0.5]], "relaxed_in": "r²SCAN", "starting_structure": "a measured one from the Crystallography Open Database", "before_relaxation": {"space_group": "Pm-3m", "cell": {"a": 3.203}, "sites": [["Sc", "1a", 0, 0, 0], ["Ru", "1b", 0.5, 0.5, 0.5]]}}, "measured": ["Measured at an unlisted temperature: a = 3.203 Å (Transactions of the Metallurgical Society of AIME 224, 1082, 1962; COD 1523180). The relaxed volume is 0.9% smaller."], "notes_on_the_results": {"notes": ["Relaxed ScRu: space group Pm-3m, 2 atoms in the primitive cell, 16.28 Å³ per atom, 7.45 g/cm³", "Neighbours: Sc has 8 Ru at 2.77 Å and 6 Sc at 3.19 Å. Ru has 8 Sc at 2.77 Å and 6 Ru at 3.19 Å.", "Formation energy: −0.559 eV per atom, from hcp Sc (space group P6_3/mmc, ferromagnetic in r²SCAN, unlike the real metal; the moments lower it by about 40 meV per atom) and hcp Ru (space group P6_3/mmc).", "Cohesive energy: 5.72 eV per atom, from free atoms. The elements' own are Sc 4.03, Ru 6.30. The calculated values leave out spin–orbit coupling.", "Magnetism: no moments. No lower state came from starting with parallel or opposed spins.", "Band gap (r²SCAN): none, so it is a metal. The density of states at the Fermi level, averaged over about 0.1 eV, is 0.76 per eV per atom."]}, "run_times": {"this_calculation": ["r²SCAN single point, 9 runs: from 2 s (2 atoms, 13×13×13 k-mesh, light settings) to 30 s (4 atoms, 1,024 k-points, spin-polarised, light settings) on 4 vCPUs, summing to 81 s.", "r²SCAN relaxation, 2 runs (2 atoms, 4 steps): 7 s (2,916 k-points) and 19 s (6,912 k-points) on 4 vCPUs (Intel Xeon).", "r²SCAN single point with band energies (2 atoms, 1,372 k-points, bands at 231 k-points): 2 s on 4 vCPUs (AMD EPYC).", "Together these used 7.3 vCPU-minutes."]}}